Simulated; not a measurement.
{"formula": "RbLuO2", "space_group": "R-3m", "property": "point defect", "of": {"defect": "C on O's site"}, "method": {"name": "r²SCAN supercell at one k-point, searched from several starting structures in PBEsol, corrected for its size, and set against HSE06's band edges", "program": "VASP 6.6.1, with our DFT code for the band edges and the permittivity, and pydefect 0.10.1 for the correction", "known_error": "Twenty-four acceptors' levels were 0.26 eV from measured ones on average, and mostly too deep; formation energies were 0.5 eV off for Schottky and Frenkel pairs, nearly all in halides, and a like calculation of neutral oxygen vacancies was 0.8 eV off."}, "notes": ["Charges from +4 to −2 were calculated, in a supercell of 48 atoms whose images lie 9.6 Å apart. There, at one mean-value k-point, away from Γ, VASP relaxed 26 defect structures with PBEsol, and then, with r²SCAN, the best at each charge that the defect held. A relaxation stops, often at its first step in the second functional, once it is predicted to gain under 4 meV more in the first or 8 meV in the second, and that gain is counted. One that runs out of steps may have up to 50 meV left. The size correction (after Kumagai and Oba) uses a static permittivity of 9.8 to 16.7 by axis.", "The remaining notes are on the crystal's structure and ground state.", "The gap in r²SCAN is typically 20 to 30% too narrow, by our tests."], "caution": "Some of these results are doubtful; see the notes after them.", "values": {"stable_charges": null, "transition_levels": null, "formation_energy_with_fermi_level_at_valence_band_top_eV": null, "formation_energy_with_fermi_level_in_mid_gap_eV": null}, "structure": {"cell": {"a": 3.4, "c": 19.464}, "sites": [["Rb", "3a", 0, 0, 0], ["Lu", "3b", 0, 0, 0.5], ["O", "6c", 0, 0, 0.2246]], "relaxed_in": "r²SCAN", "starting_structure": "a measured one from the Crystallography Open Database"}, "ground_state": {"method": "r²SCAN", "program": "our DFT code", "energy_above_hull_meV_per_atom": 0, "magnetic_order": "none"}, "notes_on_the_results": {"notes": ["The band edges are HSE06's, by our DFT code, 5.0 eV apart. Aligned by the mean electrostatic potential, HSE06's valence-band top lies 0.94 eV below r²SCAN's, and its conduction-band bottom 0.29 eV above r²SCAN's, whose gap is 3.78 eV with the supercell's settings. Unless it is said below, a deep level stays put while those edges move, so its depth changes by that edge's shift.", "The defect's levels aren't settled, since r²SCAN puts Lu's 4f levels so high that they make much of the valence-band top, and would take a hole that belongs elsewhere.", "What follows is what came out all the same, and none of it is settled. As the Fermi level rises through the gap, the defect's charge goes from +4 to 0, then −1, then −2. (+4/0) lies 1.94 eV above the valence-band top and 3.08 eV below the conduction-band bottom. It takes more than one electron at once (negative U), and there the charge +3 lies 1.23 eV higher, +2 lies 0.74 eV higher and +1 lies 0.04 eV higher. (0/−1) lies 3.25 eV above the valence-band top and 1.77 eV below the conduction-band bottom. (−1/−2) lies 4.02 eV above the valence-band top and 1.00 eV below the conduction-band bottom.", "At a charge of −2, it has 3 Lu at 2.24 Å and 3 Rb at 2.87 Å, where O had 3 Lu at 2.26 Å and 3 Rb at 2.89 Å. At a charge of −1, with one unpaired electron and 54% of the atoms' spin on one C, it has 3 Lu at 2.30 to 2.35 Å and 3 Rb at 2.83 to 2.87 Å, where O had 3 Lu at 2.26 Å and 3 Rb at 2.89 Å. At a charge of 0, with two unpaired electrons and 60% of the atoms' spin on one C, it has 3 Lu at 2.39 to 2.42 Å and 3 Rb at 2.83 to 2.88 Å, where O had 3 Lu at 2.26 Å and 3 Rb at 2.89 Å. At a charge of +4, it has 3 O at 1.44 Å and 3 Lu at 2.38 Å, where O had 3 Lu at 2.26 Å and 3 Rb at 2.89 Å (of which 3 Rb are now 4.45 to 4.48 Å away), and lies 1.8 Å off the site.", "At a charge of +2 it can rearrange, but the best such structure that was found misses being stable by 0.74 eV where it comes nearest: it has 1 O at 1.35 Å, 2 Lu at 2.28 Å and 1 Rb at 2.91 Å, where O had 3 Lu at 2.26 Å and 3 Rb at 2.89 Å (of which 2 Rb are now 3.36 Å away and 1 Lu is now 2.71 Å away), and lies 0.6 Å off the site, and one O atom has moved 1.0 Å towards the defect's site.", "Formation energy, not settled: 4.82 eV with the Fermi level in mid-gap (−2.95 eV at the valence-band top and 2.05 eV at the conduction-band bottom), under the conditions of growth that favour the defect most, with chemical potentials, counted from the elements at 0 K, of −0.07 eV for C and −4.27 eV for O, in equilibrium with elemental Rb, solid Lu₂O₃ from the Materials Project and solid RbC₈ from the Materials Project. Where the energy is below zero, the defect would form until it had moved the Fermi level.", "At a charge of +1 the defect can capture an electron from the conduction-band bottom, which frees 3.12 eV. Its luminescence isn't settled, since its levels aren't, so these numbers are only for information. The atoms then move, by 2.7 amu^½ Å in mass-weighted distance, and give 0.88 eV to phonons, so the emission peaks at 2.24 eV. Of that relaxation, 0.43 eV is the correction for the cell's size, mostly for the ions' polarisation beyond it. The motion and its forces are only those within the cell. By the forces that set off that motion, the phonons' mean energy is 43 meV, and so the Huang–Rhys factor is 20. That makes the band 0.46 eV wide at half its height in the cold, and 0.55 eV at 300 K. The two states' parabolas cross 1.4 eV up, which is the classical barrier to capture without light. Any error in HSE06's gap passes into these energies. This capture is at the level (+1/0), 1.90 eV above the valence-band top and 3.12 eV below the conduction-band bottom. That isn't among the levels above, since the state at a charge of +1 misses being stable by 0.04 eV where it comes nearest. In that state, with one unpaired electron and 47% of the atoms' spin on one C, it has 3 Lu at 2.50 Å, 3 Rb at 2.92 Å and 1 O at 3.03 Å, where O had 3 Lu at 2.26 Å, 3 Rb at 2.89 Å and 1 O at 2.99 Å.", "No charge more positive than +4 was calculated, though it may reach one, so a level may be missing, and the formation energy too high. Each charge's spin was chosen at a k-point that splits degenerate levels, and in PBEsol unless another came close there, so a higher one may be the true one. Only the nearest neighbours are listed, so longer bonds may be left out.", "Another form of this crystal is 2 meV per atom lower, so this one may be unstable to a distortion that this supercell can't hold."]}, "run_times": {"this_property": ["Our DFT code, r²SCAN single point (4 atoms, 196 k-points): 6 s on 4 vCPUs (Intel Xeon).", "Our DFT code, HSE06 single point with band energies (4 atoms, 100 k-points, bands at 1 k-point): 11 s on 16 vCPUs (Intel Xeon).", "Our DFT code, r²SCAN single point with band energies (4 atoms, 432 k-points, bands at 4 k-points): 5 s on 4 vCPUs (Intel Xeon).", "Our DFT code, r²SCAN DFPT Γ-point phonons, permittivity and Born charges with their ground state (4 atoms, 196 k-points, further k-points of its own for the field's response): 21 s on 4 vCPUs (AMD EPYC).", "pydefect, finite-size charge corrections, 33 runs: 2 to 5 s each on 4 vCPUs, summing to 84 s.", "Its runs, timed or not, include those on the perfect crystal, and any on an element, but not those behind its hull of competing phases."]}}